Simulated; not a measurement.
{"formula": "CeIrIn", "space_group": "P-62m", "property": "relaxed structure and formation energy", "method": {"name": "r²SCAN", "program": "dft", "known_error": "On alloys and other crystals with few anions or none in our tests, it missed measured formation enthalpies by 0.05 eV per atom and volumes by 1.5% on average."}, "notes": ["A learned potential took the relaxation's first steps, and DFT finished it. No distortion of lower symmetry was looked for, except any that an order of spins or orbitals brings, so the crystal may be unstable against one.", "The values with spin–orbit coupling rest on a further run, with no atom moved and the spins started along c. All the others leave it out.", "The hull is built from a list of measured and predicted phases of these elements, in the same method. Most of those were relaxed by a learned potential and then loosely by DFT, which in a few left the potential's cell as it was.", "In our tests the cohesive energies of 22 transition metals missed by 0.4 eV per atom on average, and a compound carries its elements' errors in proportion.", "The states at the Fermi level are averaged over about 0.1 eV.", "A label such as Ir1 counts that element's sites, in the structure's order.", "The formation energy is relative to fcc Ce, fcc Ir and tetragonal In.", "r²SCAN leaves the 4f electron of trivalent Ce at the Fermi level, which can make an insulator a metal. A partly filled 4f shell has several states in r²SCAN, and a calculation can end in one that is up to 0.1 eV per atom above the lowest.", "The moment on Ce is the spin alone, without the orbital moment, which opposes the spin and is usually larger."], "caution": "Some of these results are doubtful; see the notes after them.", "values": {"formation_energy_eV_per_atom": -0.773, "energy_above_hull_meV_per_atom": 0, "cohesive_energy_eV_per_atom": 5.27, "band_gap_eV": 0.0, "states_at_fermi_level_per_eV_per_atom": 1.23, "unenhanced_sommerfeld_coefficient_mJ_per_K2_per_mol_of_atoms": 2.9, "density_g_per_cm3": 11.32, "volume_Å3_per_atom": 21.86, "magnetic_order": "antiferromagnetic", "kind_of_order_is_decided_in_this_method": false, "net_moment_μB_per_formula_unit": 0.0, "formation_energy_with_spin_orbit_eV_per_atom": -0.771, "band_gap_with_spin_orbit_eV": 0.0, "states_at_fermi_level_with_spin_orbit_per_eV_per_atom": 1.26, "dimensions_of_bonding": 3, "is_polar": false, "nearest_neighbours_Å": {"Ir–In": 2.75, "Ce–Ir": 3.03}, "neighbours": {"Ce": "5 Ir (4 at 3.03 and 1 at 3.11 Å), 6 In (2 at 3.23 and 4 at 3.37 Å) and 6 Ce (4 at 3.94 and 2 at 4.00 Å)", "Ir1": "6 In at 2.75 Å and 3 Ce at 3.11 Å", "Ir2": "3 In at 2.88 Å and 6 Ce at 3.03 Å", "In": "4 Ir (2 at 2.75 and 2 at 2.88 Å), 6 Ce (2 at 3.23 and 4 at 3.37 Å) and 2 In at 3.27 Å"}, "lowest_mixture_of_other_formulas": [{"formula": "Ce2Ir2In", "space_group": "P4/mbm", "share_of_atoms": 0.556, "formation_energy_eV_per_atom": -0.805, "structure_is_by_analogy": true}, {"formula": "CeIrIn2", "space_group": "Cmcm", "share_of_atoms": 0.444, "formation_energy_eV_per_atom": -0.659, "structure_is_from": "the Materials Project"}], "energy_above_that_mixture_meV_per_atom": -33}, "structure": {"cell": {"a": 7.535, "c": 4.002}, "sites": [["Ce", "3f", 0.4129, 0, 0], ["Ir", "1a", 0, 0, 0], ["Ir", "2d", "1/3", "2/3", 0.5], ["In", "3g", 0.7496, 0, 0.5]], "relaxed_in": "r²SCAN", "before_relaxation": {"source": "a calculated one from the Materials Project", "space_group": "P-62m", "cell": {"a": 7.552, "c": 3.983}, "sites": [["Ce", "3f", 0.4122, 0, 0], ["Ir", "1a", 0, 0, 0], ["Ir", "2d", "1/3", "2/3", 0.5], ["In", "3g", 0.7483, 0, 0.5]]}}, "notes_on_the_results": {"notes": ["Another structure of this formula, one built by analogy with a form of CeIrAl, in space group Pnma, lies 4 meV per atom above the crystal, which counts as a tie, and has nearly the same volume.", "The relaxed crystal is itself among the listed phases, one from the Materials Project, and the Materials Project or the COD lists a sample in its space group.", "The magnetic order is undecided, since the lowest states are too close to rank with confidence. DFT often gives a metal weak moments that the real one lacks, so this one's may not be real.", "Spin–orbit coupling takes its largest spin moment from 0.45 to 0.26 μB."]}, "run_times": {"relaxation_and_ground_state": ["r²SCAN single point, 11 runs (9 atoms): from 36 s (270 k-points, light settings) to 8.2 min (270 k-points, spin-polarised, light settings) on 4 vCPUs (AMD EPYC), summing to 35 min.", "r²SCAN single point, 5 runs (18 atoms, spin-polarised): from 77 s (135 k-points, light settings) to 3.7 min (288 k-points) on 16 vCPUs (AMD EPYC), summing to 11 min.", "r²SCAN relaxation (9 atoms, 225 k-points, 6 steps): 1.7 min on 4 vCPUs (AMD EPYC).", "r²SCAN relaxation (9 atoms, 250 k-points, spin-polarised, 5 steps): 2.0 min on 16 vCPUs (AMD EPYC).", "r²SCAN single point with band energies (18 atoms, 288 k-points, bands at 102 k-points, spin-polarised): 5.7 min on 16 vCPUs (AMD EPYC).", "r²SCAN single point with density of states (18 atoms, 48 k-points, 384-point k-mesh for the density of states, spin-polarised): 81 s on 16 vCPUs (AMD EPYC).", "r²SCAN+SOC single point with density of states, with its SCF unconverged (18 atoms, 48 k-points, 384-point k-mesh for the density of states): 18 min on 16 vCPUs (AMD EPYC).", "r²SCAN+SOC single point with density of states (18 atoms, 48 k-points, 384-point k-mesh for the density of states): 29 min on 32 vCPUs (AMD EPYC).", "Together these used 28 vCPU-hours."]}}